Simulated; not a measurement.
{"formula": "Nb2Rh9Cu", "space_group": "P4/mmm", "property": "Bader charges", "method": {"name": "r²SCAN, with Bader's analysis of the density", "program": "our DFT code", "known_error": "In our tests on over 100 crystals, our DFT code's and VASP's mean charges of an element differed by 0.01 e in the median, and by about 0.3 e at most, in perchlorates, where our DFT code's match a calculation with all the electrons."}, "notes": ["Sites are numbered by element in the order of the structure's list, and are given only where an element's atoms differ by 0.05 e or more.", "A Bader charge is not an oxidation state: in a salt it's usually smaller, and in an alloy it also counts how the atoms share the space.", "Our own script averages the atoms' charges, and gives any maximum of the density on a bond between two like atoms of a non-metal or metalloid to those atoms.", "Electrons between the atoms, as in an electride, count as an atom's unless the density has a maximum there."], "values": {"mean_charges_e": {"Nb": 1.52, "Rh": -0.36, "Cu": 0.23}, "charges_of_unlike_sites_e": {"Rh1": -0.15, "Rh2": -0.47, "Rh3": -0.47, "Rh4": -0.31}, "mean_basin_volumes_Å3": {"Nb": 11.7, "Rh": 15.0, "Cu": 10.8}}, "structure": {"cell": {"a": 3.842, "c": 11.465}, "sites": [["Nb", "2g", 0, 0, 0.3271], ["Rh", "1c", 0.5, 0.5, 0], ["Rh", "2e", 0, 0.5, 0.5], ["Rh", "2h", 0.5, 0.5, 0.3326], ["Rh", "4i", 0, 0.5, 0.164], ["Cu", "1a", 0, 0, 0]], "relaxed_in": "r²SCAN", "starting_structure": "a calculated one from the Alexandria database"}, "ground_state": {"method": "r²SCAN", "program": "our DFT code", "energy_above_hull_meV_per_atom": 25, "magnetic_order": "none"}, "run_times": {"this_property": ["Our DFT code, r²SCAN single point with Bader charges (12 atoms, 486 k-points): 34 s on 4 vCPUs (Intel Xeon)."]}}